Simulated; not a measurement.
{"formula": "WMoS4", "space_group": "P-6m2", "property": "quasiparticle band gap", "method": {"name": "G₀W₀ from r²SCAN, without phonons or spin–orbit coupling, but for the values that name the coupling", "program": "dft", "known_error": "In our tests on nine chalcogenides, nitrides and silicides of early transition metals, G₀W₀ from r²SCAN missed the measured gap by 0.15 eV on average, and was usually too wide."}, "notes": ["For the gap with spin–orbit coupling, each band edge is moved as the coupling moves it in r²SCAN.", "The DFT code gives the quasiparticle levels, and our own scripts extrapolate them in plane waves and k-points and interpolate them onto a denser mesh of k-points."], "values": {"band_gap_eV": 1.38, "gap_type": "indirect", "valence_top_at": "Γ", "conduction_bottom_at": "K", "least_direct_gap_eV": 1.98, "least_direct_gap_at": "K", "numerical_error_eV": 0.06, "quasiparticle_weight_at_valence_top": 0.76, "quasiparticle_weight_at_conduction_bottom": 0.74, "gap_between_the_same_states_in_r²SCAN_eV": 1.0, "gap_between_the_same_states_with_bare_exchange_eV": 5.8, "band_gap_with_spin_orbit_eV": 1.37, "least_direct_gap_with_spin_orbit_eV": 1.76}, "measured": ["Measured on MoWS4 (alloy, P63/mmc): band gap 1.4 eV (photoluminescence at ambient conditions).", "Measured on Mo0.5W0.5S2 (alloy, 2H, P63/mmc): smallest direct gap 1.94 eV (80 K, reflectance spectroscopy).", "Measured on Mo0.5W0.5S2 (alloy, P63/mmc): smallest direct gap 1.86 eV (300 K, A exciton transition energy, exciton binding not added).", "Measured on MoWS4 (alloy, P63/mmc): smallest direct gap 1.85 eV (photoluminescence)."], "structure": {"cell": {"a": 3.171, "c": 12.464}, "sites": [["W", "1a", 0, 0, 0], ["Mo", "1d", "1/3", "2/3", 0.5], ["S", "2g", 0, 0, 0.3751], ["S", "2h", "1/3", "2/3", 0.1253]], "relaxed_in": "r²SCAN+rVV10", "starting_structure": "a calculated one from the Alexandria database"}, "ground_state": {"method": "r²SCAN+rVV10", "program": "dft", "energy_above_hull_meV_per_atom": 0, "band_gap_eV": 0.99, "band_gap_with_spin_orbit_eV": 0.97, "magnetic_order": "none"}, "notes_on_the_results": {"notes": ["G₀W₀ starts from r²SCAN without rVV10, whose gap on this structure is 0.99 eV.", "On 144 k-points, with the screening and the empty bands cut off at 100 eV, G₀W₀'s gap is an unconverged 1.46 eV. Extrapolating the mesh, from 98 and 144 points, changes that by −0.04 eV. Extrapolating the basis, by runs with harder PAW files and cutoffs of up to 260 eV on a coarser mesh, and by a remainder that is fitted to higher cutoffs in small cells, changes it by −0.04 eV. The numerical error is about ±0.06 eV, mostly from the basis.", "Spin–orbit coupling changes r²SCAN's gap by under 0.02 eV.", "The remaining notes are on the crystal's structure and ground state.", "The crystal's relaxation began in space group P3m1 with 6 atoms in the primitive cell, and ended within 0.03 Å of the higher symmetry of space group P-6m2."]}, "run_times": {"this_property": ["G₀W₀@r²SCAN quasiparticle energies with their ground state, 5 runs (6 atoms): from 7 s (9 k-points, 273 bands, 100 eV screening cutoff) to 35 s (9 k-points, 1,067 bands, 260 eV screening cutoff) on 4 vCPUs (AMD EPYC), summing to 98 s.", "G₀W₀@r²SCAN quasiparticle energies with their ground state (6 atoms, 144 k-points, 273 bands, 100 eV screening cutoff): 20 s on 16 vCPUs (AMD EPYC).", "r²SCAN+rVV10 single point with band energies, 2 runs (6 atoms, 225 k-points): 7 s (bands at 31 k-points) and 7 s (bands at 1 k-point) on 4 vCPUs (AMD EPYC).", "r²SCAN single point, 2 runs (6 atoms): 5 s (98 k-points) and 8 s (432 k-points) on 4 vCPUs (AMD EPYC).", "r²SCAN single point with band energies, 3 runs (6 atoms, 225 k-points): from 5 s (bands at 17 k-points) to 13 s (bands at 179 k-points) on 4 vCPUs (AMD EPYC), summing to 25 s.", "r²SCAN+SOC single point with band energies (6 atoms, 225 k-points, with a search for the band edges over many further k-points): 12 s on 16 vCPUs (AMD EPYC).", "Together these used 19 vCPU-minutes."]}}